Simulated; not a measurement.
{"formula": "Li2ZnSnO4", "space_group": "Pc", "property": "Mössbauer parameters", "of": {"nucleus": "119Sn"}, "method": {"name": "r²SCAN", "program": "dft", "known_error": "In our tests its isomer shifts missed 27 measured ones by 0.12 mm/s on average, and its splittings were typically a quarter off, and too large for tin(II)."}, "notes": ["The parameters are for atoms at rest. Velocities are for the γ ray of 23.87 keV. The splitting has the sign of eQVzz, for the excited level's tabulated quadrupole moment Q of −132 mb (Stone, IAEA, INDC(NDS)-0833, 2021).", "The isomer shift is against CaSnO₃ or SnO₂, from the density at the nucleus by a straight line that is fitted to the measured shifts of 27 sites. How well it ranks similar crystals hasn't been tested.", "Spin–orbit coupling is left out, which can move the gradients at and beside Sn. In our tests it moved some heavy elements' by next to nothing, and Bi's in Bi₂Se₃ by over half.", "The remaining notes are on the crystal's structure and ground state.", "The gap in r²SCAN is typically 20 to 30% too narrow, by our tests."], "values": {"sites": {"Sn": {"isomer_shift_mm_per_s": 0.58, "quadrupole_splitting_mm_per_s": 0.26, "Vzz_1e21_V_per_m2": -2.9, "asymmetry": 0.73, "Vzz_axis": "at 14° to its shortest bond (to O)"}}}, "structure": {"cell": {"a": 5.135, "b": 5.642, "c": 8.283, "beta": 128.31}, "sites": [["Li", "2a", 0, 0.1781, 0], ["Li", "2a", 0.2516, 0.3384, 0.7506], ["Zn", "2a", 0.7503, 0.3425, 0.2493], ["Sn", "2a", 0.4991, 0.1589, 0.5007], ["O", "2a", 0.1115, 0.1675, 0.4977], ["O", "2a", 0.3714, 0.3289, 0.2545], ["O", "2a", 0.6194, 0.1702, 0.0016], ["O", "2a", 0.865, 0.3293, 0.7465]], "relaxed_in": "r²SCAN", "starting_structure": "a guess, made by putting other elements into a known structure and scaling its cell"}, "ground_state": {"method": "r²SCAN", "program": "dft", "energy_above_hull_meV_per_atom": 69, "magnetic_order": "none"}, "notes_on_the_results": {"notes": ["By Löwdin's projections, Sn's valence shell holds 0.88 s and 1.55 p electrons, of which the p orbital along the axis of Vzz holds 0.52 electrons, and the two across it 0.51 each on average. These counts move charge from anions to cations, so they compare only between sites with like neighbours, and to about 0.03 electron. In our tests an imbalance of under 0.2 electron followed the gradient poorly. In a few test crystals an s electron was worth about +3.6 mm/s of shift, and a p electron −0.4."]}, "run_times": {"this_property": ["r²SCAN single point with electric field gradients (16 atoms, 200 k-points): 14 s on 16 vCPUs (Intel Xeon).", "r²SCAN single point (16 atoms, 200 k-points): 17 s on 16 vCPUs (Intel Xeon).", "Together these used 8.3 vCPU-minutes."]}}